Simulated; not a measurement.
{"step": "SiI3OH* → SiI3* + OH*", "face": "tetragonal WSi₂(112)", "about": "Part of a network of reactions for the thermal atomic layer deposition of WSi2 on itself. The slab was cut from the crystal at rev-vdW-DF2's lattice (a = 3.226, c = 7.858 Å), and is 8.4 Å thick, with its lowest 57% of atoms held and Si outermost. In rev-vdW-DF2 it had the lowest surface energy of 19 endings of 9 low-index faces that aren't polar, each in its smallest cell, at chemical potentials midway between those of the film's equilibria with its two neighbouring solids. In rev-vdW-DF2's tests of this slab with Cl, CO and an adatom, a finer k-mesh than the energies' moved an energy of adsorption by up to 0.005 eV (0.3%), a wider cell (where the site was the same) by 0.04 eV (2.4%), and more held layers by 0.09 eV (5.5%), where the percentages are of those energies' mean size. Its outer atoms shift off their symmetric places, in patterns that lie within 0.02 eV a cell of one another. The film is taken to be this form of the crystal, though it may grow in another, or be amorphous.", "method": "Plane-wave PAW DFT in our DFT code. rev-vdW-DF2 made the structures and vibrations, from starts that learned potentials proposed, and r²SCAN+rVV10, optB88-vdW and RPBE are single points on those structures. optB88-vdW is close kin to rev-vdW-DF2, so their agreement shows little, and RPBE has no dispersion, so it binds large fragments too weakly. A star marks what is adsorbed. Each fragment is alone in its cell on a clean face, where a film that grows is crowded and rough. Energies are electronic, with no zero-point energy unless they say so. The slab is W24Si60, with its lowest 48 atoms held, in a cell of 1.24 nm² by 27.5 Å, with a dipole correction. Its k-mesh is 2×2 shifted for structures and 3×3 for energies, which are extrapolated from a Gaussian smearing of 0.2 eV. Each energy had a search for lower electronic states. rev-vdW-DF2's also tested for a magnet, and the other methods have spin only where it found one. Wavenumbers are with the slab held still, so by the reduced mass the stretch of a bond to one of its atoms is too low, by up to about half where that atom is much the lighter. Reactants and products are each at their lowest found, and apart, from runs that aren't among those timed here. For a metal complex that any cycle doses, a whole silane, H2, O2, O3 and N2O, that is only among the forms in which it lands from the gas. Free molecules and solids were relaxed in rev-vdW-DF2 too, in cells and meshes of their own, and each method has one cutoff for them and the slab. Atoms count as bonded within 1.22 times the sum of their covalent radii plus 0.1 Å, and hollows of different stacking aren't told apart.", "search": "The learned potential PET-MAD began 36 scans and 80 guesses with the bonds half made, and refined the lowest. Another learned potential climbed from 32 copies of the lowest tops. DFT tried 3 of the lowest paths, and a lower one may exist. Moves between sites and conformers are taken to be faster than the step. One calculator jumped between all these structures, which is the likely cause of any warning on its trajectory's energy.", "known_errors": ["Against 15 barriers of small molecules on Ru, Rh, Ir and NiAl, derived from measurements (three are those of functionals that match molecular beams, one of them RPBE), the mean absolute error was 0.41 eV (46% of the mean size) in rev-vdW-DF2, 0.50 (55%) in r²SCAN+rVV10, 0.35 (39%) in optB88-vdW and 0.16 (18%) in RPBE. On average rev-vdW-DF2 put the 7 from the gas 0.56 eV (77%) too low, the 5 splittings on the surface 0.29 eV (31%) too low and the 3 recombinations 0.28 eV (22%) too high. In rev-vdW-DF2, 29 differences between them of over 0.2 eV (0.87 on average) were 58% off, and 86% had the right sign. So rev-vdW-DF2 missed our pass mark (0.2 eV and 25%, with differences under 50% off and 85% right in sign). RPBE met it. Trends between faces are barely tested. No measured case had a halogen, a precursor or a large ligand, or was on Mo or a silicide.", "A random 162 steps were searched again on PET-MAD alone, about three times as hard and from another seed. In rev-vdW-DF2 its top was over 0.1 eV lower (about 14% of a typical barrier) in 24, and that much higher in 11. Only 10 of the lower ones were converged saddles that lead to the products, and those were at most 0.5 eV lower.", "As a test of the program alone, VASP made r²SCAN+rVV10 single points on the same structures for 1099 steps of smaller fragments without spin. Its barriers differed from our DFT code's by a mean 0.004 eV (0.6% of their mean size), and by at most 0.03."], "outcome": "On the lowest proposed path DFT couldn't converge this step's saddle, so the barrier is only an estimate, which may be too high or too low. The top is no stationary point: DFT relaxed it with its reacting coordinates held where PET-MAD's path was highest, and with springs on any other bond within the adsorbate that was about to part. Its distances from the slab were held too, as a first relaxation slid away from that point or was otherwise unsound. ", "reaction_energy_eV": {"rev-vdW-DF2": -1.37, "r²SCAN+rVV10": -1.45, "optB88-vdW": -1.4, "RPBE": -1.29, "range": "0.16 eV, 12% of their mean size (0.08 eV without RPBE)", "signs": "agree"}, "in_rev-vdW-DF2": {"apart": {"SiI3OH*": "I to 1 Si", "SiI3*": "Si to 1 Si", "OH*": "O to 1 Si"}, "at_the_top": {"bonds_to_the_slab_Å": {"O1–Si(s)": [1.82]}, "own_bonds_Å": {"O1–H2": 0.98, "O1–Si3": 1.92, "Si3–I4": 2.5, "Si3–I5": 2.52, "Si3–I6": 2.51}, "bader_charge_e": -0.46, "bader_charges_e": {"O1": -1.47, "H2": 0.59, "Si3": 1.4, "I4": -0.34, "I5": -0.27, "I6": -0.38}, "work_function_eV": {"clean": 4.63, "with_it": 4.44}, "largest_move_of_a_slab_atom_Å": 0.15, "wavenumbers_cm-1": "17i 16 19 25 36 40 61 62 86 186 203 307 351 370 395 474 940 3475", "structure_Å": "O1 0.00 0.00 1.78; H2 -0.78 -0.56 2.01; Si3 1.24 0.20 3.23; I4 1.81 2.63 3.28; I5 2.95 -1.49 2.48; I6 -0.33 -0.48 5.06; Si(s) 0.53 -0.15 0.04"}}, "notes": ["SiI3OH* is taken as it lands from the gas, with no full bond from its Si to the slab. A form with one may be much lower, and may be the one in which it lands on another face.", "Past the top further bonds part, to give SiI2* + OH* + I*, so the path doesn't end at the equation's products, and any backward rate follows only from detailed balance.", "In RPBE the reactant lies above the free molecule at this structure, so that method's rates here mean little."], "run_times": ["a search for a fragment's poses with the learned potential PET-MAD (90 atoms): 537 s on 16 vCPUs (AMD EPYC).", "a search for a step's saddles with the learned potential PET-MAD (90 atoms): 4,821 s on 16 vCPUs (Intel Xeon).", "rev-vdW-DF2 search for a saddle and its ends in our DFT code, with the learned potential PET-MAD choosing the steps (90 atoms): 5,252 s on 16 vCPUs (Intel Xeon).", "rev-vdW-DF2 relaxation of a slab in our DFT code (84 atoms): 26 s on 16 vCPUs (AMD EPYC).", "rev-vdW-DF2 single point on a slab in our DFT code, with a search for lower electronic states, 3 runs (84 to 90 atoms): 15 to 298 s each on 16 vCPUs (AMD EPYC).", "r²SCAN+rVV10 single point on a slab in our DFT code, with a search for lower electronic states, 2 runs (84 to 90 atoms): 90 to 427 s each on 16 vCPUs (AMD EPYC, Intel Xeon).", "optB88-vdW single point on a slab in our DFT code, with a search for lower electronic states, 2 runs (84 to 90 atoms): 30 to 57 s each on 16 vCPUs (AMD EPYC, Intel Xeon).", "RPBE single point on a slab in our DFT code, with a search for lower electronic states, 2 runs (84 to 90 atoms): 39 to 113 s each on 16 vCPUs (Intel Xeon).", "searches for saddles and their ends with a learned potential, and not DFT (90 atoms): 39 s on one shared H100.", "rev-vdW-DF2 relaxation of a held top in our DFT code, with the learned potential PET-MAD choosing the steps (90 atoms): 243 s on 16 vCPUs (Intel Xeon).", "rev-vdW-DF2 force constants of an adsorbate by finite differences in our DFT code (90 atoms): 353 s on 16 vCPUs (AMD EPYC)."]}